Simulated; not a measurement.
{"formula": "Sr3Cu2Si3", "space_group": "Cmcm", "property": "relaxed structure and formation energy", "method": {"name": "r²SCAN", "program": "dft", "known_error": "On alloys and other crystals with few anions or none in our tests, it missed measured formation enthalpies by 0.05 eV per atom and volumes by 1.5% on average. Its competing phases and elements may have used any of our builds. Put on one zero, their energies agreed within 0.13 meV per atom in nine of ten, but about one magnetic run in fifty ended in another state."}, "notes": ["A learned potential took the relaxation's first steps, and DFT finished it. No distortion of lower symmetry was looked for, except any that an order of spins or orbitals brings, so the crystal may be unstable against one.", "The hull is built from a list of measured and predicted phases of these elements, in the same method. Most of those were relaxed by a learned potential and then loosely by DFT, which in a few left the potential's cell as it was.", "In our tests the cohesive energies of 22 transition metals missed by 0.4 eV per atom on average, and a compound carries its elements' errors in proportion.", "The states at the Fermi level are averaged over about 0.1 eV.", "A label such as Sr1 counts that element's sites, in the structure's order.", "The formation energy is relative to fcc Sr (ferromagnetic in r²SCAN, unlike the real metal; the moments lower that metal by about 8 meV per Sr atom), fcc Cu and diamond Si.", "Our list of phases has no other structure of this formula, so none was compared."], "structure": {"cell": {"a": 4.151, "b": 11.539, "c": 15.914}, "sites": [["Sr", "4c", 0, 0.0424, 0.25], ["Sr", "8f", 0, 0.3427, 0.0945], ["Cu", "8f", 0, 0.3689, 0.6186], ["Si", "4c", 0, 0.7496, 0.25], ["Si", "8f", 0, 0.0681, 0.0546]], "relaxed_in": "r²SCAN", "before_relaxation": {"source": "a calculated one from the Alexandria database", "space_group": "Cmcm", "cell": {"a": 4.207, "b": 11.512, "c": 15.897}, "sites": [["Sr", "4c", 0, 0.0487, 0.25], ["Sr", "8f", 0, 0.3453, 0.0958], ["Cu", "8f", 0, 0.366, 0.6172], ["Si", "4c", 0, 0.7555, 0.25], ["Si", "8f", 0, 0.0702, 0.0535]]}}, "values": {"formation_energy_eV_per_atom": -0.395, "energy_above_hull_meV_per_atom": 59, "cohesive_energy_eV_per_atom": 3.79, "band_gap_eV": 0.0, "states_at_fermi_level_per_eV_per_atom": 0.51, "unenhanced_sommerfeld_coefficient_mJ_per_K2_per_mol_of_atoms": 1.2, "density_g_per_cm3": 4.13, "volume_Å3_per_atom": 23.82, "magnetic_order": "none", "dimensions_of_bonding": 3, "is_polar": false, "nearest_neighbours_Å": {"Si–Si": 2.34, "Cu–Si": 2.42, "Sr–Cu": 3.12}, "neighbours": {"Sr1": "4 Cu at 3.12 Å, 5 Si (2 at 3.12, 2 at 3.17 and 1 at 3.38 Å) and 4 Sr at 3.97 Å", "Sr2": "4 Cu (2 at 3.23, 1 at 3.35 and 1 at 3.40 Å), 7 Si at 3.23 to 3.40 Å and 2 Sr at 3.97 Å", "Cu": "3 Si (2 at 2.42 and 1 at 2.50 Å) and 6 Sr at 3.12 to 3.40 Å", "Si1": "2 Cu at 2.50 Å (114° apart) and 7 Sr (2 at 3.17, 1 at 3.38 and 4 at 3.40 Å)", "Si2": "1 Si at 2.34 Å, 2 Cu at 2.42 Å and 6 Sr at 3.12 to 3.39 Å"}, "lowest_mixture_of_other_formulas": [{"formula": "Sr2Cu3Si2", "space_group": "R-3m", "share_of_atoms": 0.438, "formation_energy_eV_per_atom": -0.369, "structure_is_from": "our own calculations"}, {"formula": "Sr2CuSi3", "space_group": "Fmmm", "share_of_atoms": 0.375, "formation_energy_eV_per_atom": -0.549, "structure_is_from": "OQMD"}, {"formula": "Sr2Si", "space_group": "Pnma", "share_of_atoms": 0.188, "formation_energy_eV_per_atom": -0.463, "structure_is_from": "the Materials Project"}], "energy_above_that_mixture_meV_per_atom": 59}, "notes_on_the_results": {"notes": ["The relaxed crystal is itself among the listed phases, one from Alexandria.", "No lower state came from starting with parallel or opposed spins."]}, "run_times": {"relaxation_and_ground_state": ["The learned potential PET-MAD, first guess at the structure, which DFT may not use (16 atoms): 26 s on 4 vCPUs (AMD EPYC).", "r²SCAN single point, 2 runs (16 atoms): 22 s (108 k-points, light settings) and 28 s (24 k-points, spin-polarised) on 4 vCPUs (AMD EPYC).", "r²SCAN single point, 9 runs: from 11 s (16 atoms, 180 k-points, light settings) to 59 s (32 atoms, 90 k-points, spin-polarised, light settings) on 16 vCPUs (AMD EPYC), summing to 3.8 min.", "r²SCAN relaxation (16 atoms, 120 k-points, 5 steps): 21 s on 16 vCPUs (AMD EPYC).", "r²SCAN single point with band energies (16 atoms, 180 k-points, bands at 130 k-points): 24 s on 16 vCPUs (AMD EPYC).", "Together these used 77 vCPU-minutes."]}}